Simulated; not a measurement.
{"step": "CH3I* → CH3* + I*", "face": "Ni₂Al₃(10-11)", "about": "Part of a network of reactions for the thermal atomic layer deposition of Ni2Al3 on itself. The slab was cut from the crystal at rev-vdW-DF2's lattice (a = 4.023, c = 4.895 Å), and is 8.5 Å thick, with its lowest 56% of atoms held and Al outermost. In rev-vdW-DF2 it had the lowest surface energy of 27 endings of 9 low-index faces that aren't polar, each in its smallest cell, at chemical potentials midway between those of the film's equilibria with its two neighbouring solids. In rev-vdW-DF2's tests of this slab with Cl, CO and an adatom, a finer k-mesh than the energies' moved an energy of adsorption by up to 0.01 eV (0.9%), a wider cell (where the site was the same) by 0.01 eV (0.9%), and more held layers by 0.04 eV (2.9%), where the percentages are of those energies' mean size.", "method": "Plane-wave PAW DFT in our DFT code. rev-vdW-DF2 made the structures and vibrations, from starts that learned potentials proposed, and r²SCAN+rVV10, optB88-vdW and RPBE are single points on those structures. optB88-vdW is close kin to rev-vdW-DF2, so their agreement shows little, and RPBE has no dispersion, so it binds large fragments too weakly. A star marks what is adsorbed. Each fragment is alone in its cell on a clean face, where a film that grows is crowded and rough. Energies are electronic, with no zero-point energy unless they say so. The slab is Al60Ni30, with its lowest 50 atoms held, in a cell of 1.21 nm² by 27.5 Å, with a dipole correction. Its k-mesh is 2×2 shifted for structures and 3×3 for energies, which are extrapolated from a Gaussian smearing of 0.2 eV. Each energy had a search for lower electronic states. rev-vdW-DF2's also tested for a magnet, and the other methods have spin only where it found one. Wavenumbers are with the slab held still, so by the reduced mass the stretch of a bond to one of its atoms is too low, by up to about half where that atom is much the lighter. Reactants and products are each at their lowest found, and apart, from runs that aren't among those timed here. Free molecules and solids were relaxed in rev-vdW-DF2 too, in cells and meshes of their own, and each method has one cutoff for them and the slab. Atoms count as bonded within 1.22 times the sum of their covalent radii plus 0.1 Å, and hollows of different stacking aren't told apart.", "search": "The learned potential PET-MAD began 18 scans and 40 guesses with the bonds half made, and refined the lowest, which it also tried at 24 other places. Another learned potential climbed from 32 copies of the lowest tops. DFT tried 3 of the lowest paths, and a lower one may exist. Moves between sites and conformers are taken to be faster than the step. One calculator jumped between all these structures, which is the likely cause of any warning on its trajectory's energy.", "known_errors": ["Against 15 barriers of small molecules on Ru, Rh, Ir and NiAl, derived from measurements (three are those of functionals that match molecular beams, one of them RPBE), the mean absolute error was 0.41 eV (46% of the mean size) in rev-vdW-DF2, 0.50 (55%) in r²SCAN+rVV10, 0.35 (39%) in optB88-vdW and 0.16 (18%) in RPBE. On average rev-vdW-DF2 put the 7 from the gas 0.56 eV (77%) too low, the 5 splittings on the surface 0.29 eV (31%) too low and the 3 recombinations 0.28 eV (22%) too high. In rev-vdW-DF2, 29 differences between them of over 0.2 eV (0.87 on average) were 58% off, and 86% had the right sign. So rev-vdW-DF2 missed our pass mark (0.2 eV and 25%, with differences under 50% off and 85% right in sign). RPBE met it. Trends between faces are barely tested. No measured case had a halogen, a precursor or a large ligand, or was on Mo or a silicide.", "A random 162 steps were searched again on PET-MAD alone, about three times as hard and from another seed. In rev-vdW-DF2 its top was over 0.1 eV lower (about 14% of a typical barrier) in 24, and that much higher in 11. Only 10 of the lower ones were converged saddles that lead to the products, and those were at most 0.5 eV lower.", "As a test of the program alone, VASP made r²SCAN+rVV10 single points on the same structures for 1099 steps of smaller fragments without spin. Its barriers differed from our DFT code's by a mean 0.004 eV (0.6% of their mean size), and by at most 0.03."], "outcome": "The top is a saddle that was converged on DFT's forces, with a negative curvature along its mode. DFT relaxations from its two sides gave the structures before and after it. Those could stop at 0.05 eV/Å, so either may be a shelf and no true minimum.", "top_above_the_reactants_eV": {"r²SCAN+rVV10": 0.16, "optB88-vdW": 0.3, "RPBE": 0.42}, "top_above_the_free_molecule_eV": {"r²SCAN+rVV10": -0.49, "optB88-vdW": -0.41, "RPBE": 0.21, "signs": "differ, but only by RPBE's"}, "reaction_energy_eV": {"rev-vdW-DF2": -2.38, "r²SCAN+rVV10": -2.63, "optB88-vdW": -2.44, "RPBE": -2.33, "range": "0.30 eV, 12% of their mean size (0.25 eV without RPBE)", "signs": "agree"}, "rates": {"about": "By transition-state theory, at kT/h over the highest in free energy of the top and the two sides, with no tunnelling, diffusion or count of equivalent paths. Where two fragments meet, a constant is per site, and is to be multiplied by both coverages. The adsorbate's atoms vibrate harmonically on a rigid slab, with imaginary modes and those under 50 cm⁻¹ raised to that, which understates the entropy of what is loosely bound.", "°C": [200, 300, 400], "forward": {"rev-vdW-DF2_zero_point_change_to_the_top_eV": -0.08, "rev-vdW-DF2_prefactor_over_the_top_at_300_°C_per_s": "2.2e+12", "log10_rate_constant_per_s": {"rev-vdW-DF2": [9.7, 10.2, 10.6], "r²SCAN+rVV10": [11.4, 11.6, 11.8], "optB88-vdW": [9.9, 10.4, 10.8], "RPBE": [8.6, 9.3, 9.8], "range": [2.8, 2.3, 2.0], "range_without_RPBE": [1.7, 1.4, 1.2]}}, "backward": {"rev-vdW-DF2_zero_point_change_to_the_top_eV": -0.05, "rev-vdW-DF2_prefactor_over_the_top_at_300_°C_per_s": "7.8e+12", "log10_rate_constant_per_s": {"rev-vdW-DF2": [-15.4, -10.4, -6.9], "r²SCAN+rVV10": [-16.3, -11.2, -7.6], "optB88-vdW": [-15.8, -10.7, -7.1], "RPBE": [-15.9, -10.9, -7.3], "range": [0.9, 0.8, 0.7], "range_without_RPBE": [0.9, 0.8, 0.7]}}, "from_the_gas": {"about": "Of an ideal gas that is trapped at every collision, and then either leaves or takes this step, on 15 sites a nm².", "collisions_per_site_and_s_at_10_Pa": [6800.0, 6200.0, 5700.0], "log10_chance_per_collision": {"rev-vdW-DF2": [0.0, 0.0, -0.1], "r²SCAN+rVV10": [0.0, 0.0, 0.0], "optB88-vdW": [0.0, 0.0, 0.0], "RPBE": [-4.3, -3.8, -3.4], "range": [4.3, 3.8, 3.4], "range_without_RPBE": [0.0, 0.0, 0.1]}}}, "in_rev-vdW-DF2": {"apart": {"CH3I*": "I to 1 Al", "CH3*": "C to 1 Al", "I*": "I to 2 Al"}, "along_the_path": {"before": {"eV_against_the_top_on_the_structures_mesh": -0.36, "parting_C1–I5_Å": 2.26, "bonded": "I to 1 Al"}, "top": {"eV_against_the_top_on_the_structures_mesh": 0.0, "parting_C1–I5_Å": 2.72, "bonded": "I to 2 Al"}, "after": {"eV_against_the_top_on_the_structures_mesh": -2.62, "parting_C1–I5_Å": 5.06, "bonded": "C to 1 Al; I to 2 Al"}}, "at_the_top": {"bonds_to_the_slab_Å": {"I5–Al(s)": [2.81, 3.03]}, "own_bonds_Å": {"C1–H2": 1.09, "C1–H3": 1.09, "C1–H4": 1.09}, "bader_charge_e": -0.68, "bader_charges_e": {"C1": -0.2, "H2": -0.0, "H3": 0.04, "H4": -0.0, "I5": -0.51}, "work_function_eV": {"clean": 3.87, "with_it": 3.97}, "moment_of_the_cell_μB": 0.57, "largest_move_of_a_slab_atom_Å": 0.26, "wavenumbers_cm-1": "228i 23 39 85 90 128 146 415 553 719 1342 1365 2967 3132 3139", "structure_Å": "C1 0.00 0.00 2.89; H2 0.79 0.51 2.34; H3 0.23 -0.27 3.92; H4 -0.67 -0.67 2.35; I5 -1.70 2.10 2.53; Al(s) -2.84 1.28 0.10; Al(s) -0.02 2.22 0.01"}}, "notes": ["No barrier was sought between the gas and its adsorbed state."], "run_times": ["a search for a fragment's poses with the learned potential PET-MAD (95 atoms): 207 s on 16 vCPUs (AMD EPYC).", "a search for a step's saddles with the learned potential PET-MAD (95 atoms): 780 s on 16 vCPUs (AMD EPYC).", "rev-vdW-DF2 search for a saddle and its ends in our DFT code, with the learned potential PET-MAD choosing the steps, 2 runs (95 atoms): 123 to 1,586 s each on 16 vCPUs (AMD EPYC, Intel Xeon).", "rev-vdW-DF2 relaxation of a slab in our DFT code (90 atoms): 31 s on 16 vCPUs (AMD EPYC).", "rev-vdW-DF2 single point on a slab in our DFT code, with a search for lower electronic states, 3 runs (90 to 95 atoms): 22 to 587 s each on 16 vCPUs (AMD EPYC, Intel Xeon).", "r²SCAN+rVV10 single point on a slab in our DFT code, with a search for lower electronic states, 2 runs (90 to 95 atoms): 209 to 503 s each on 16 vCPUs (AMD EPYC, Intel Xeon).", "optB88-vdW single point on a slab in our DFT code, with a search for lower electronic states, 2 runs (90 to 95 atoms): 123 to 250 s each on 16 vCPUs (AMD EPYC, Intel Xeon).", "RPBE single point on a slab in our DFT code, with a search for lower electronic states, 2 runs (90 to 95 atoms): 205 to 261 s each on 16 vCPUs (AMD EPYC, Intel Xeon).", "searches for saddles and their ends with a learned potential, and not DFT (95 atoms): 34 s on one shared H100.", "rev-vdW-DF2 force constants of an adsorbate by finite differences in our DFT code (95 atoms): 598 s on 16 vCPUs (AMD EPYC)."]}